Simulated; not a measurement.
{"formula": "Tb(OH)3", "space_group": "P6_3/m", "property": "large polarons", "method": {"name": "r²SCAN, by Fröhlich's model and Feynman's solution of it, from the band masses, the Born charges and the vibrations at Γ", "program": "our DFT code", "known_error": "In our tests on six simple semiconductors and halides, the electrons' coupling lay within 20% of the value that follows from measurements in five (listed by Devreese, arXiv:cond-mat/0004497) and was half of it in CuCl (whose measured phonon we took from memory), and holes, edges of d or f bands and compounds of Pb, Bi or Po weren't tested; none of those tests used our PAW files with 4f in the core."}, "notes": ["With 4f held in the core, the band edges are those of the other electrons, and the real crystal may have a 4f level between them.", "Masses are in electron masses, at the polar phonons' energy from each band edge, and α is the Fröhlich coupling. The model leaves out short-range forces, which can trap a carrier whatever its α.", "The remaining notes are on the crystal's structure and ground state.", "Tb is calculated as trivalent, with its 4f electrons held in the core, so their moment and levels are left out. Its PAW file is pslibrary's, regenerated with an added f projector that was set by agreement with VASP.", "Tb's filled 4f level can really lie above the anions' bands, and narrow the gap greatly.", "The gap in r²SCAN is usually too narrow, unless a real 4f level lies inside it."], "caution": "Some of these results are doubtful; see the notes after them.", "structure": {"cell": {"a": 6.28, "c": 3.556}, "sites": [["Tb", "2c", "1/3", "2/3", 0.25], ["O", "6h", 0.3951, 0.0834, 0.25], ["H", "6h", 0.2761, 0.1373, 0.25]], "relaxed_in": "r²SCAN", "starting_structure": "a measured one from the Crystallography Open Database"}, "values": {"electron_frohlich_coupling": 2.92, "electron_polaron_binding_meV": 184, "electron_polaron_mass_m_e": 1.1, "hole_frohlich_coupling": 4.31, "hole_polaron_binding_meV": 274, "hole_polaron_mass_m_e": null, "mean_longitudinal_polar_phonon_meV": 61}, "ground_state": {"method": "r²SCAN", "program": "our DFT code", "energy_above_hull_meV_per_atom": 0, "magnetic_order_without_4f_moments": "none"}, "notes_on_the_results": {"notes": ["ε∞ is 3.16 and ε₀ is too large to be sure of, and 1/ε∞ − 1/ε₀, as a mean over directions, is 0.253. The longitudinal polar modes that screen most lie between 42 and 95 meV.", "Electrons, at Γ: the conductivity mass is 0.59, and α uses ⟨√m⟩² = 0.58. Summed over the polar modes, α is 2.92, and with a mean phonon of 61 meV the length √(ħ/2mω) is 10.4 Å. The polaron is bound by 184 meV, and its mass is 1.1.", "Holes, at Γ: the conductivity mass is 1.2, and α uses ⟨√m⟩² = 1.3. Summed over the polar modes, α is 4.31, and with a mean phonon of 60 meV the length √(ħ/2mω) is 7.0 Å. The polaron is bound by 274 meV, and its mass is 4.4. With the band's anisotropy, the coupling adds to the polaron's mass, to first order, as α = 5.30 would in a round band. By direction and band, the masses run from about 0.52 to 2.1 or more, so one mass stands for them only roughly. The band is no ellipsoid, and by a rough estimate its warping could change the polaron's mass by over a fifth. So the polaron's mass counts as no value.", "Each band within 0.12 eV of an edge is calculated out to 0.4 Å⁻¹ from it, and interpolated smoothly between the calculated directions. The conductivity mass is from the carriers' mean squared speed in those bands, by Boltzmann's weights. Their kT is set to two fifths of the phonons' energy, so that a parabolic band's current would be carried at that energy.", "For the coupling and the range of masses, a band is taken as a parabola in each direction, which understates α and the polaron's mass where it flattens further out. Where it doesn't reach the phonons' energy, the parabola is fitted where it comes nearest to that, and is rough. In the coupling, a split-off band counts by its Boltzmann factor at 300 K, or is left out if it's over 0.04 eV away and flat in some direction. A polaron's mass is the conductivity mass times the factor that Feynman's whole solution gives for the ellipsoid that best fits its band.", "The remaining notes are on the crystal's structure and ground state.", "Only estimates put some other structures of this formula higher, so one may still be lower. They rest partly on stored DFT results in VASP's r²SCAN, shifted by a fit to the scale of our DFT code's r²SCAN, and partly on a structure that a learned potential relaxed, and DFT didn't."]}, "run_times": {"this_property": ["Our DFT code, r²SCAN DFPT Γ-point phonons, permittivity and Born charges with their ground state (14 atoms, 112 k-points): 1.7 min on 16 vCPUs (Intel Xeon).", "Our DFT code, r²SCAN single point with band energies (14 atoms, 112 k-points, bands at 49 k-points): 14 s on 4 vCPUs (Intel Xeon).", "Together these used 29 vCPU-minutes."]}}